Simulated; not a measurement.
{"formula": "La2CoRuO8", "space_group": "P-1", "property": "Mössbauer parameters", "of": {"nucleus": "99Ru"}, "method": {"name": "r²SCAN", "program": "dft", "known_error": "In our tests its isomer shifts missed 11 measured ones by 0.06 mm/s on average, of a range of 1.9."}, "notes": ["The parameters are for atoms at rest. Velocities are for the γ ray of 89.4 keV. They are calculated without the U, on the structure and in the magnetic order that r²SCAN+U gave. The coupling is eQVzz, for the excited level's tabulated quadrupole moment Q of +231 mb (Stone, IAEA, INDC(NDS)-0833, 2021).", "The hyperfine field rests on the calculated magnetic order, leaves out its orbital and dipolar parts, which can be as large, and isn't given as a value. In our tests on two oxides, with parallel spins, it was 0.9 and 2.9 times the measured one.", "The isomer shift is against Ru metal, from the density at the nucleus by a straight line that is fitted to the measured shifts of 11 sites. Four of those are complex ions, which we calculated in salts of our own choice. We haven't compared this nucleus's calculated couplings with measured ones.", "The gradients are those of the magnetic state, whose order, uneven filling of the orbitals or slight distortion can give a site a gradient or an asymmetry that the structure's symmetry forbids.", "The gradient at Ru depends on how its open d shell is filled, which spin–orbit coupling, left out here, can change. In our tests on four salts of Fe with nearly degenerate d orbitals, the splittings were mostly 1.6 to 3 times too large.", "The remaining notes are on the crystal's structure and ground state.", "r²SCAN+U can choose the wrong magnetic order, or give one to a crystal that really has none."], "caution": "Some of these results are doubtful; see the notes after them.", "values": {"sites": {"Ru": {"isomer_shift_mm_per_s": 0.45, "quadrupole_coupling_mm_per_s": 0.86, "Vzz_1e21_V_per_m2": 11.1, "asymmetry": 0.4, "Vzz_axis": "at 85° to its shortest bond (to O)", "contact_hyperfine_field_T": null}}}, "structure": {"cell": {"a": 4.29, "b": 5.206, "c": 6.939, "alpha": 85.26, "beta": 87.86, "gamma": 84.57}, "sites": [["La", "2i", 0.2981, 0.4891, 0.7541], ["Co", "1a", 0, 0, 0], ["Ru", "1b", 0, 0, 0.5], ["O", "2i", 0.1971, 0.0078, 0.7566], ["O", "2i", 0.2062, 0.6817, 0.059], ["O", "2i", 0.1961, 0.2897, 0.3891], ["O", "2i", 0.3158, 0.7794, 0.4297]], "relaxed_in": "r²SCAN+U (U = 2.3 eV on Co)", "starting_structure": "a calculated one from the Alexandria database"}, "ground_state": {"method": "r²SCAN+U", "program": "dft", "energy_above_hull_meV_per_atom": 141, "magnetic_order": "antiferromagnetic"}, "notes_on_the_results": {"notes": ["At Ru the calculation gives a contact hyperfine field of size 13.2 T.", "By Löwdin's projections, Ru's d orbitals hold 5.90 electrons, and dxy + dx²−y² − (dxz + dyz)/2 − dz² is −0.22, with z along the axis of Vzz. These counts move charge from anions to cations, so they compare only between sites with like neighbours, and to about 0.03 electron. A positive imbalance makes Vzz more positive, but uneven p orbitals, which aren't counted, often outweigh it.", "By the DFT code in r²SCAN the crystal is a metal, with moments of up to 1.63 μB, so these values are of another state than the DFT code's in r²SCAN+U.", "The remaining notes are on the crystal's structure and ground state.", "The electrons with a U may settle in several states, and this is the lowest that a search found in this cell.", "The crystal has moments on Ru, which has no U, and in our tests on such compounds the gap in r²SCAN+U was typically a third of HSE06's.", "The ground state leaves out spin–orbit coupling, which is strong on Ru, and can change or remove the moments, and with them the order and any gap."]}, "run_times": {"this_property": ["r²SCAN single point, 4 runs (24 atoms, spin-polarised): from 28 s (32 k-points) to 4.1 min (294 k-points) on 16 vCPUs (AMD EPYC), summing to 9.6 min.", "r²SCAN single point with electric field gradients, 2 runs (24 atoms, spin-polarised): 4.0 min (294 k-points) and 7.7 min (648 k-points) on 16 vCPUs (AMD EPYC).", "Together these used 5.7 vCPU-hours."]}}